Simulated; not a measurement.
{"formula": "Ba2NiAsN", "space_group": "P4/mmm", "property": "optical response and colour of a metal", "method": {"name": "r²SCAN", "program": "dft", "known_error": "In our tests on 21 metals, its reflectance near 633 nm missed the measured one by 4 percentage points in the median, but by 19 to 28 in copper, TiN and AuAl₂, and in an earlier test by 38 in VN."}, "notes": ["The spectrum is that of independent particles, without local fields or spin–orbit coupling. The free electrons' damping isn't calculated, but taken as 0.1 eV. The transitions between bands are smeared by 0.1 eV, and their lifetimes, which would smooth peaks and dips, are left out.", "The lowest plasmon is taken as the first energy at which ε₁ rises through zero with an ε₂ under 2, or under 5 if that zero is sharp. The strongest peak of energy loss can lie far higher. Over 8 eV ε₁ often grazes zero, so the plasmon can be many eV wide, and another zero could have counted. Its energy hasn't been tested against measurement."], "caution": "Some of these results are doubtful; see the notes after them.", "structure": {"cell": {"a": 5.861, "c": 3.505}, "sites": [["Ba", "2e", 0, 0.5, 0.5], ["Ni", "1a", 0, 0, 0], ["As", "1c", 0.5, 0.5, 0], ["N", "1b", 0, 0, 0.5]], "relaxed_in": "r²SCAN", "starting_structure": "a calculated one from the Alexandria database"}, "values": {"unscreened_plasma_energy_of_free_electrons_eV": 3.9, "least_unscreened_plasma_energy_over_polarisations_eV": 0.75, "polarisation_of_plasmon_and_onset": "along c", "lowest_plasmon_eV": 9.33, "interband_onset_eV": 0.89, "reflectance_percent": {"450 nm": 31, "550 nm": 43, "633 nm": 44, "650 nm": 44}, "permittivity_at_633_nm": {"ε1": 4.6, "ε2": 3.6}, "dip_in_reflectance": {"wavelength_nm": 410, "reflectance_percent": 27}, "interband_ε2": {"0.5 eV": 2.4, "0.75 eV": 2.8, "1 eV": 3.3, "1.25 eV": 3.7, "1.5 eV": 3.1, "2 eV": 3.4, "3 eV": 7.0, "5 eV": 5.4}, "colour_CIELAB": {"L*": 71, "a*": -2, "b*": 13, "C*": 13}, "sunlight_absorbed_by_an_opaque_piece_percent": 56, "daylight_through_a_10_nm_film_percent": 52, "width_of_hyperbolic_range_eV": 2.1, "absorption_of_a_small_sphere_in_water_um2_per_um3": {"400 to 700 nm": 22, "700 to 1350 nm": 3.4}, "mean_interband_ε2_from_800_to_2500_nm": 3.2}, "ground_state": {"method": "r²SCAN", "program": "dft", "energy_above_hull_meV_per_atom": 73, "magnetic_order": "ferromagnetic", "kind_of_order_is_decided_in_this_method": false}, "notes_on_the_results": {"notes": ["A reflectance is a flat surface's at normal incidence, and the colour is that of its mirror reflection in daylight. They and ε are means over polarisations. The film is free-standing, and the sunlight is AM1.5G. The sphere is far smaller than the wavelength, and a value for a range is a mean over photon energy. The dip is the lowest clear local minimum from 390 to 750 nm, and its place is only rough.", "The crystal is so anisotropic that the film is calculated from the whole tensor of ε, and not from its mean. The film's value is the daylight that passes through flat grains which are much wider than the wavelength, averaged over all their orientations, for unpolarised light that falls face on. A single crystal 10 nm thick would pass 39 to 61%, depending on its orientation. A film whose grains are far smaller than its thickness would pass 53%, by Bruggeman's effective medium. We haven't tested either model of the grains against a measured film, and grains of a size between them can give a value outside both.", "The free electrons' plasma energy is 3.90 eV (0.7 across c and 6.7 along c). The plasmon is given for light polarised along c, where the crystal conducts best. That polarisation's ε₁ first rises through zero at 2.77 eV, but with an ε₂ of 2.4 that is too damped to count as a plasmon. With such a loss a zero counts only if its width is under a fifth of its energy, and this one's width is 0.96 eV. The lowest zero that is sharp, or has little loss, is the plasmon at 9.33 eV.", "Up to 8 eV, the mean ε₂ of the transitions between bands has a local peak of 8.9 at 3.4 eV. For light polarised along c, the ε₂ of the transitions between bands first reaches 1 at 0.89 eV. A clear window, in which it stays under 1 just above the plasmon, is looked for only where the plasmon lies under 5 eV.", "At 633 nm, by axis, ε is 10 + 3.7i across c and −6.9 + 3.5i along c. Depending on the polarisation, it reflects 29% across c and 74% along c, a contrast of 45 points.", "Between 0.5 and 5 eV, a small sphere of it in water absorbs with its most prominent peak at 2.31 eV, where its cross-section for each volume is 37 μm² per μm³ and ε is −3.2 + 2.4i for the polarisation that absorbs most. By 5 eV that cross-section has risen further, to 60. The sphere's plasmon needs ε₁ near −3.5 and a small ε₂.", "From 0.3 eV, the lowest energy that is looked at, to 2.40 eV the crystal is hyperbolic: ε₁ is negative for one polarisation and positive for another, and in both larger in size than ε₂. The loss matters least at 0.43 eV, where ε is 11 + 2.5i across c and −221 + 53i along c. Its upper end is set by the negative ε₁, and just beyond it ε is −2.4 + 2.4i along c.", "These are the figures of the magnetic order that is given, and can change much with that order. The plasma energy and colour can be far off if the moments are false. Its free electrons move almost only along one direction. Such a metal often opens a gap by a Peierls distortion, which needs a larger cell or less symmetry than the relaxation allows.", "The remaining notes are on the crystal's structure and ground state.", "DFT often gives a metal weak moments that the real one lacks, so this one's may not be real."]}, "run_times": {"this_property": ["r²SCAN single point with independent-particle optics (5 atoms, 700 k-points, 175-point k-mesh for the optics, 80 bands, k·p interpolation between the k-points, spin-polarised): 65 s on 4 vCPUs (AMD EPYC)."]}}